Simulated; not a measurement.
{"material": "amorphous SiO₂/largely crystalline HfO₂ with an oxide layer of 75% Mg and 25% V", "family": "dipole layers between amorphous silica and largely crystalline hafnia", "design": {"dopant": "V", "codopant": "Mg", "share": 75}, "added_cations_1e14_per_cm2": {"Mg": 5.44, "V": 1.81}, "method": "Learned potentials made this structure. NEP89 quenched the two films, and PET-MAD relaxed them, and then, with every mass set to 25 u, melted the middle of the stack at 5000 K, held it at 3200 K for 4.5 ps, cooled it to 1400 K in 9 ps and then to 100 K, and relaxed it. r²SCAN at 500 eV (PAW, Γ point, dipole correction) then relaxed it for up to 12 steps, towards 0.12 eV/Å. Atoms tagged 0 stayed where the potentials put them, and those tagged 2 moved as one body. The undoped stacks' and crystalline oxides' values were calculated beforehand in the DFT code, with the same PAW files. A threshold shift is the vacuum step of a blank, which is the same stack with a layer of HfO₂, less this stack's.", "check_against_measurements": "This method missed its check: for six elements, differences between mean shifts were 0.32 V off, where 0.25 was allowed and predicting no change gives 0.44. That supports a large change's direction, and not its size. The other quantities are unchecked. No measured shift was compared for V.", "limits": "There is no silicon channel, gate metal or fixed charge, and the layer was put at the interface by hand. The potentials have no explicit long-range electrostatics. PET-MAD's energies favour large dipoles more than r²SCAN's do, so it probably exaggerates differences between layers. The slab's free faces can set its gap. The melt's height is fixed by an assumed volume for each oxide, which the added thickness mostly repeats.", "note": "This is one small glass. Its step scatters from glass to glass by 0.6 to 1.2 V, depending on the layer, so only the mean of many is a prediction. A state's shares are as the DFT code divides it among the atoms, and another division would give other shares.", "zero_of_the_shifts": "The blank only adds HfO₂ to HfO₂, which should shift nothing, yet its vacuum step lies 0.26 ± 0.05 V from that of the stack with no layer, for an unknown cause. So the zero of these shifts is unsure by about that much, and those from the blank were mostly more negative than the measured ones.", "threshold_shift_of_all_cells_V": {"mean": -0.298, "standard_error": 0.081, "cells": 127, "mean_from_the_stack_with_no_layer": -0.029}, "r2SCAN": {"vacuum_step_hafnia_less_silica_eV": 0.072, "slab_gap_eV": 1.387, "highest_filled_state_shares": {"O": 0.96, "Si": 0.0, "Hf": 0.04, "Mg": 0.0, "V": 0.0}, "lowest_empty_state_shares": {"O": 0.28, "Si": 0.0, "Hf": 0.02, "Mg": 0.01, "V": 0.68}, "threshold_shift_V": -0.957, "largest_force_left_eV_per_angstrom": 0.09, "dopants": {"Mg": {"effective_coordination_number": 4.15, "oxygen_bond_angstrom": 2.016, "share_of_its_oxygens_on_Si": 0.46, "share_of_its_oxygens_on_Hf": 0.54}, "V": {"effective_coordination_number": 3.88, "oxygen_bond_angstrom": 1.72, "share_of_its_oxygens_on_Si": 0.12, "share_of_its_oxygens_on_Hf": 0.75}}, "Si_O_Si_bridges": 44, "oxygens_on_one_Si": 8, "O_O_bonds": 0}, "structure_from_the_learned_potentials": {"cell_angstrom": [10.5, 10.5, 29.0], "elements": "O Si O O O O Si O O O Si O O Si O O Si Si Si O O Si O O O Si Si O Si O O O Si O O Si Si O O Si O Si O Si O O O O Si Si O O Si O O Si O O Si O O O O O O O Si O O O Si O O O Hf O O O O O Hf O O Hf O O Hf O O O Hf O O O Hf O O O Hf O Hf O O O O O O O O O O O Hf O O Hf Hf Hf O O Hf O O Hf Hf Hf Hf Hf Hf Hf O O O Hf Hf Hf O O O O O O Hf O O Mg O Mg O O Mg Mg V O O O O O V Mg O Mg O", "tags": "0100100010110011011101001011001101001001100010000001001000010111011011111122122211121122122121122121112221121222221121222221212221111111211112121111111111111111111", "positions_angstrom": [[7.891, 5.193, 6.61], [9.291, 2.103, 10.859], [6.822, 0.282, 8.339], [1.609, 0.13, 8.29], [2.158, 1.412, 10.399], [0.536, 1.276, 6.168], [8.693, 3.921, 7.274], [8.406, 7.182, 8.311], [10.166, 6.968, 12.619], [0.491, 7.145, 8.203], [8.827, 4.803, 10.333], [7.874, 1.908, 10.132], [2.058, 3.404, 5.66], [9.74, 7.282, 9.25], [9.917, 6.018, 10.266], [7.063, 8.963, 10.292], [4.563, 2.6, 8.548], [2.491, 8.226, 11.686], [3.517, 4.231, 11.008], [7.494, 5.065, 11.067], [5.439, 8.671, 8.043], [10.106, 8.395, 11.83], [3.94, 5.146, 5.521], [1.858, 6.798, 5.93], [2.748, 5.309, 10.103], [4.308, 0.776, 6.22], [3.548, 5.914, 13.457], [3.764, 9.097, 12.132], [6.03, 9.64, 9.193], [7.02, 7.79, 6.137], [8.775, 9.156, 12.477], [3.925, 1.232, 12.255], [7.302, 1.797, 8.606], [9.824, 8.532, 10.234], [4.41, 7.724, 5.775], [0.564, 7.515, 6.607], [7.184, 9.012, 11.928], [9.622, 7.086, 5.979], [4.414, 2.258, 5.471], [2.408, 1.805, 11.953], [9.17, 1.567, 12.381], [1.221, 1.483, 9.092], [6.127, 2.892, 8.646], [3.434, 6.524, 6.257], [4.39, 5.046, 12.239], [3.928, 3.719, 7.594], [5.436, 10.142, 5.862], [4.317, 1.161, 7.811], [8.194, 6.815, 6.73], [3.628, 3.622, 6.005], [8.135, 2.38, 7.322], [2.456, 6.785, 12.555], [0.884, 2.815, 6.589], [3.536, 6.479, 7.867], [10.244, 1.444, 9.738], [1.424, 10.497, 6.668], [8.848, 4.271, 8.834], [2.868, 0.084, 5.932], [5.616, 8.594, 6.426], [9.766, 3.68, 11.133], [0.703, 9.109, 6.349], [0.195, 3.848, 13.84], [2.361, 3.495, 11.906], [4.905, 10.361, 10.134], [10.112, 3.799, 6.5], [4.179, 3.083, 10.092], [3.513, 6.654, 9.471], [1.507, 2.741, 8.105], [4.958, 6.754, 10.072], [8.718, 0.853, 17.576], [4.681, 10.388, 11.753], [2.554, 7.851, 10.108], [3.749, 9.623, 17.466], [6.992, 3.168, 19.343], [10.075, 0.567, 22.0], [8.327, 9.95, 21.713], [8.017, 5.421, 17.549], [6.575, 9.628, 23.524], [8.326, 7.227, 21.521], [8.323, 1.977, 21.513], [8.717, 4.849, 15.78], [2.113, 2.078, 15.981], [6.758, 5.931, 19.828], [4.824, 8.481, 23.102], [7.875, 8.772, 17.835], [5.087, 6.518, 17.202], [1.324, 8.483, 23.105], [1.324, 4.704, 21.715], [10.478, 5.991, 15.608], [4.824, 9.951, 21.71], [8.324, 3.228, 23.099], [4.357, 3.851, 18.459], [8.325, 4.702, 21.713], [1.482, 2.394, 18.539], [6.65, 7.151, 18.262], [3.076, 1.936, 23.469], [3.079, 7.187, 23.478], [0.043, 7.667, 18.057], [6.574, 5.816, 22.004], [2.773, 9.6, 14.819], [9.73, 9.635, 18.147], [6.672, 7.648, 12.605], [4.822, 4.703, 21.714], [6.571, 7.188, 23.472], [6.574, 1.936, 23.467], [9.647, 3.102, 19.235], [2.712, 4.941, 14.421], [4.821, 7.228, 21.518], [6.508, 0.637, 19.647], [4.822, 1.977, 21.513], [10.071, 1.934, 23.472], [1.324, 9.952, 21.712], [3.074, 0.567, 21.998], [1.321, 7.23, 21.523], [1.815, 4.76, 17.485], [8.334, 4.705, 19.413], [8.326, 8.48, 23.104], [1.467, 3.915, 15.657], [3.073, 9.629, 23.525], [1.321, 1.979, 21.515], [4.823, 3.228, 23.099], [10.076, 9.627, 23.528], [10.072, 7.185, 23.481], [1.136, 4.071, 19.511], [10.074, 5.818, 22.007], [8.327, 1.578, 19.406], [1.323, 3.23, 23.101], [6.576, 0.565, 21.997], [3.073, 5.818, 22.006], [5.823, 9.991, 17.773], [3.388, 1.012, 19.727], [2.712, 5.492, 19.849], [5.82, 8.931, 15.945], [3.816, 8.451, 15.842], [3.562, 5.555, 18.092], [5.063, 2.273, 19.41], [6.574, 4.376, 23.527], [7.92, 6.477, 14.933], [9.792, 0.157, 19.829], [10.157, 5.469, 19.853], [10.074, 1.318, 15.006], [10.074, 4.375, 23.529], [2.731, 0.922, 17.84], [3.072, 4.376, 23.529], [4.478, 6.908, 14.313], [0.618, 5.136, 12.241], [1.356, 1.381, 13.035], [10.463, 1.842, 17.207], [0.904, 0.007, 17.398], [2.406, 7.178, 16.68], [1.503, 0.51, 14.75], [6.058, 6.175, 11.448], [0.674, 7.342, 16.549], [8.224, 3.256, 14.522], [6.176, 10.215, 12.422], [4.89, 1.337, 17.617], [10.133, 3.608, 16.487], [1.1, 9.02, 12.03], [9.6, 2.436, 13.878], [9.46, 7.443, 14.34], [5.553, 8.542, 19.008], [6.337, 7.504, 14.545], [0.05, 8.577, 15.585]]}, "structure_after_r2SCAN": {"cell_angstrom": [10.5, 10.5, 29.0], "elements": "O Si O O O O Si O O O Si O O Si O O Si Si Si O O Si O O O Si Si O Si O O O Si O O Si Si O O Si O Si O Si O O O O Si Si O O Si O O Si O O Si O O O O O O O Si O O O Si O O O Hf O O O O O Hf O O Hf O O Hf O O O Hf O O O Hf O O O Hf O Hf O O O O O O O O O O O Hf O O Hf Hf Hf O O Hf O O Hf Hf Hf Hf Hf Hf Hf O O O Hf Hf Hf O O O O O O Hf O O Mg O Mg O O Mg Mg V O O O O O V Mg O Mg O", "tags": "0100100010110011011101001011001101001001100010000001001000010111011011111122122211121122122121122121112221121222221121222221212221111111211112121111111111111111111", "positions_angstrom": [[7.891, 5.193, 6.61], [9.282, 2.082, 10.828], [6.822, 0.282, 8.339], [1.609, 0.13, 8.29], [2.116, 1.351, 10.413], [0.536, 1.276, 6.168], [8.693, 3.921, 7.274], [8.406, 7.182, 8.311], [10.108, 6.9, 12.649], [0.491, 7.145, 8.203], [8.818, 4.799, 10.332], [7.851, 1.904, 10.13], [2.058, 3.404, 5.66], [9.74, 7.282, 9.25], [9.908, 6.008, 10.255], [7.045, 8.95, 10.292], [4.563, 2.6, 8.548], [2.446, 8.162, 11.697], [3.461, 4.17, 10.965], [7.474, 5.063, 11.044], [5.439, 8.671, 8.043], [10.056, 8.336, 11.869], [3.94, 5.146, 5.521], [1.858, 6.798, 5.93], [2.73, 5.248, 10.038], [4.308, 0.776, 6.22], [3.482, 5.767, 13.398], [3.722, 9.054, 12.095], [6.03, 9.64, 9.193], [7.02, 7.79, 6.137], [8.724, 9.111, 12.475], [3.904, 1.192, 12.243], [7.302, 1.797, 8.606], [9.809, 8.507, 10.261], [4.41, 7.724, 5.775], [0.564, 7.515, 6.607], [7.145, 8.971, 11.935], [9.622, 7.086, 5.979], [4.414, 2.258, 5.471], [2.382, 1.753, 11.96], [9.209, 1.427, 12.292], [1.221, 1.483, 9.092], [6.127, 2.892, 8.646], [3.434, 6.524, 6.257], [4.345, 4.941, 12.182], [3.928, 3.719, 7.594], [5.436, 10.142, 5.862], [4.317, 1.161, 7.811], [8.194, 6.815, 6.73], [3.628, 3.622, 6.005], [8.135, 2.38, 7.322], [2.424, 6.703, 12.524], [0.884, 2.815, 6.589], [3.536, 6.479, 7.867], [10.217, 1.479, 9.663], [1.424, 10.497, 6.668], [8.848, 4.271, 8.834], [2.868, 0.084, 5.932], [5.616, 8.594, 6.426], [9.726, 3.658, 11.139], [0.703, 9.109, 6.349], [0.097, 3.678, 13.802], [2.298, 3.438, 11.854], [4.887, 10.346, 10.12], [10.112, 3.799, 6.5], [4.145, 3.015, 10.079], [3.472, 6.628, 9.473], [1.507, 2.741, 8.105], [4.906, 6.756, 10.092], [8.585, 0.47, 17.429], [4.648, 10.344, 11.739], [2.488, 7.798, 10.112], [3.687, 9.321, 17.381], [6.895, 2.754, 19.278], [9.982, 0.138, 21.873], [8.235, 9.521, 21.586], [7.952, 5.025, 17.439], [6.483, 9.199, 23.398], [8.233, 6.798, 21.394], [8.23, 1.548, 21.386], [8.661, 4.551, 15.67], [2.186, 1.854, 15.854], [6.656, 5.518, 19.697], [4.732, 8.052, 22.975], [7.841, 8.35, 17.688], [5.056, 6.177, 17.068], [1.231, 8.054, 22.978], [1.231, 4.275, 21.588], [10.403, 5.738, 15.578], [4.731, 9.522, 21.583], [8.231, 2.799, 22.972], [4.29, 3.502, 18.306], [8.232, 4.273, 21.586], [1.453, 2.141, 18.399], [6.605, 6.782, 18.167], [2.983, 1.507, 23.342], [2.986, 6.758, 23.351], [0.072, 7.308, 18.128], [6.482, 5.387, 21.877], [2.632, 9.313, 14.733], [9.669, 9.286, 17.906], [6.634, 7.598, 12.589], [4.73, 4.274, 21.587], [6.478, 6.759, 23.346], [6.481, 1.507, 23.34], [9.53, 2.679, 18.983], [2.592, 4.788, 14.3], [4.728, 6.799, 21.391], [6.406, 0.236, 19.532], [4.73, 1.548, 21.386], [9.978, 1.506, 23.345], [1.231, 9.523, 21.586], [2.981, 0.138, 21.871], [1.228, 6.801, 21.396], [1.756, 4.53, 17.368], [8.217, 4.277, 19.3], [8.233, 8.051, 22.977], [1.443, 3.64, 15.571], [2.98, 9.2, 23.398], [1.228, 1.55, 21.388], [4.73, 2.799, 22.972], [9.983, 9.198, 23.402], [9.979, 6.756, 23.354], [1.077, 3.772, 19.402], [9.981, 5.389, 21.88], [8.232, 1.145, 19.295], [1.23, 2.801, 22.974], [6.484, 0.136, 21.87], [2.98, 5.389, 21.879], [5.758, 9.657, 17.69], [3.295, 0.676, 19.58], [2.667, 5.098, 19.743], [5.746, 8.696, 15.822], [3.736, 8.209, 15.745], [3.543, 5.224, 18.0], [4.98, 1.92, 19.308], [6.481, 3.947, 23.4], [7.856, 6.182, 14.833], [9.71, -0.25, 19.652], [10.043, 5.046, 19.729], [10.017, 1.02, 14.918], [9.981, 3.946, 23.402], [2.676, 0.65, 17.692], [2.98, 3.947, 23.402], [4.451, 6.706, 14.248], [0.569, 5.028, 12.328], [1.355, 1.316, 13.052], [10.322, 1.605, 17.266], [0.84, -0.203, 17.246], [2.358, 6.923, 16.596], [1.467, 0.315, 14.707], [6.015, 6.134, 11.441], [0.627, 7.007, 16.601], [8.143, 2.951, 14.447], [6.13, 10.169, 12.419], [4.856, 1.02, 17.507], [10.104, 3.289, 16.326], [1.057, 8.943, 12.07], [9.572, 2.205, 13.853], [9.4, 7.227, 14.408], [5.494, 8.167, 18.887], [6.307, 7.288, 14.517], [-0.16, 8.303, 15.792]]}, "run_times": ["melt and quench of 2 cells with the learned potential PET-MAD, 64 runs (163 atoms): 3,228 to 6,364 s each on 4 vCPUs (AMD EPYC, Intel Xeon).", "r²SCAN relaxation, 128 runs (163 atoms): 107 to 753 s each on 16 vCPUs (AMD EPYC, Intel Xeon).", "HSE06 single point, 4 runs (163 atoms): 547 to 902 s each on 16 vCPUs (AMD EPYC, Intel Xeon)."]}